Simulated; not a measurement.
{"material": "amorphous SiO₂/largely crystalline HfO₂ with an oxide layer of 75% Ac and 25% Pm", "family": "dipole layers between amorphous silica and largely crystalline hafnia", "design": {"dopant": "Ac", "codopant": "Pm", "share": 25}, "added_cations_1e14_per_cm2": {"Ac": 5.44, "Pm": 1.81}, "method": "Learned potentials made this structure. NEP89 quenched the two films, and PET-MAD relaxed them, and then, with every mass set to 25 u, melted the middle of the stack at 5000 K, held it at 3200 K for 4.5 ps, cooled it to 1400 K in 9 ps and then to 100 K, and relaxed it. r²SCAN in our DFT code at 500 eV (PAW, Γ point, dipole correction) then relaxed it for up to 12 steps, towards 0.12 eV/Å. Atoms tagged 0 stayed where the potentials put them, and those tagged 2 moved as one body. The undoped stacks' and crystalline oxides' values were calculated beforehand in our DFT code, with the same PAW files. A threshold shift is the vacuum step of a blank, which is the same stack with a layer of HfO₂, less this stack's. The learned potential is poor for open 4f shells, so it melted La in place of Pm, and only the DFT relaxation tells the two apart. There Pm is trivalent, with its 4f electrons held in the core, so their levels are left out of the gap.", "check_against_measurements": "This method missed its check: for six elements, differences between mean shifts were 0.32 V off, where 0.25 was allowed and predicting no change gives 0.44. That supports a large change's direction, and not its size. The other quantities are unchecked. No measured shift was compared for Ac. No measured shift was compared for Pm.", "limits": "There is no silicon channel, gate metal or fixed charge, and the layer was put at the interface by hand. The potentials have no explicit long-range electrostatics. PET-MAD's energies favour large dipoles more than r²SCAN's do, so it probably exaggerates differences between layers. The slab's free faces can set its gap. The melt's height is fixed by an assumed volume for each oxide, which the added thickness mostly repeats.", "note": "This is one small glass. Its step scatters from glass to glass by 0.6 to 1.2 V, depending on the layer, so only the mean of many is a prediction. A state's shares are as our DFT code divides it among the atoms, and another division would give other shares.", "caution": "Some of these results are doubtful; see the notes after them.", "zero_of_the_shifts": "The blank only adds HfO₂ to HfO₂, which should shift nothing, yet its vacuum step lies 0.26 ± 0.05 V from that of the stack with no layer, for an unknown cause. So the zero of these shifts is unsure by about that much, and those from the blank were mostly more negative than the measured ones.", "threshold_shift_of_all_cells_V": {"mean": -0.536, "standard_error": 0.059, "cells": 127, "mean_from_the_stack_with_no_layer": -0.267}, "r2SCAN": {"vacuum_step_hafnia_less_silica_eV": -1.554, "slab_gap_eV": 4.111, "highest_filled_state_shares": {"Si": 0.02, "O": 0.96, "Hf": 0.0, "Ac": 0.02, "Pm": 0.01}, "lowest_empty_state_shares": {"Si": 0.0, "O": 0.4, "Hf": 0.6, "Ac": 0.0, "Pm": 0.0}, "threshold_shift_V": -0.24, "largest_force_left_eV_per_angstrom": 0.049, "dopants": {"Ac": {"effective_coordination_number": 6.4, "oxygen_bond_angstrom": 2.572, "share_of_its_oxygens_on_Si": 0.65, "share_of_its_oxygens_on_Hf": 0.42}, "Pm": {"effective_coordination_number": 4.69, "oxygen_bond_angstrom": 2.323, "share_of_its_oxygens_on_Si": 0.7, "share_of_its_oxygens_on_Hf": 0.4}}, "Si_O_Si_bridges": 37, "oxygens_on_one_Si": 22, "O_O_bonds": 0}, "structure_from_the_learned_potentials": {"cell_angstrom": [10.5, 10.5, 29.0], "elements": "Si O O Si O O Si O O O O O O O O O O O Si Si O Si O O O O Si Si O O Si O O Si Si O Si O Si Si O O O O Si Si O O O O O O O Si Si O O O Si Si Si O O Si O O O Si O O O Si O O O O Hf O O O O Hf O O O O Hf O O O O O O Hf O Hf O O Hf O O O O Hf Hf Hf Hf Hf O Hf Hf Hf Hf O Hf Hf Hf O Hf O O O O Hf O Hf O O O O O O O O O O Hf O O Hf O Hf O O Ac O Ac O O O O O Ac Pm O O Ac Pm Ac O O O O Ac", "tags": "00100110100011011001000010011011101100100111100001101101110010010111010111121121111211222212122221221222112121112122112211122111221212221122211211111111111111111111", "positions_angstrom": [[9.808, 4.388, 5.858], [6.827, 3.411, 7.652], [8.073, 6.912, 12.133], [0.954, 9.727, 6.306], [6.502, 7.398, 5.31], [6.129, 4.267, 10.164], [2.934, 4.452, 8.943], [2.878, 5.903, 8.214], [8.49, 7.714, 9.645], [0.759, 0.532, 5.32], [5.803, 4.938, 5.862], [9.678, 7.114, 7.314], [3.326, 3.53, 16.554], [4.101, 2.325, 11.491], [9.866, 4.404, 7.473], [3.126, 8.343, 9.057], [0.101, 0.506, 14.631], [4.779, 7.23, 7.147], [6.358, 0.833, 6.294], [9.846, 0.07, 10.824], [8.28, 4.0, 5.464], [10.03, 7.358, 5.751], [0.396, 3.266, 5.366], [7.738, 0.859, 7.193], [5.75, 1.771, 9.585], [0.888, 8.255, 5.625], [6.811, 3.658, 6.056], [7.921, 8.138, 11.146], [4.512, 10.324, 11.083], [4.859, 0.7, 7.01], [10.45, 4.274, 8.998], [5.091, 5.26, 12.288], [6.41, 8.661, 11.181], [3.263, 0.778, 7.444], [5.804, 3.258, 8.902], [3.352, 4.832, 10.504], [3.914, 7.117, 8.49], [10.159, 9.804, 7.328], [8.721, 3.122, 14.88], [6.037, 6.415, 6.505], [4.265, 3.652, 8.471], [1.848, 2.014, 13.538], [6.403, 0.113, 12.978], [1.527, 3.7, 8.892], [4.979, 5.347, 10.71], [0.844, 1.93, 6.171], [7.196, 6.24, 7.664], [6.655, 10.052, 5.313], [10.175, 5.834, 5.184], [10.004, 1.135, 12.082], [9.567, 3.508, 10.089], [2.39, 1.992, 6.734], [0.757, 10.014, 10.428], [4.328, 1.228, 10.309], [7.415, 8.677, 5.707], [8.886, 9.418, 11.592], [0.646, 7.313, 12.061], [3.288, 1.008, 9.065], [9.21, 0.554, 7.84], [8.287, 7.394, 8.082], [0.299, 1.608, 13.44], [6.299, 2.237, 5.449], [8.869, 8.301, 5.063], [5.453, 9.555, 12.159], [10.222, 1.77, 7.37], [0.918, 5.388, 13.63], [4.988, 6.59, 9.681], [4.52, 4.262, 15.67], [7.6, 8.695, 7.349], [9.031, 0.5, 9.465], [2.43, 9.941, 6.974], [0.776, 7.044, 13.676], [6.209, 5.447, 20.313], [4.164, 5.454, 18.218], [6.255, 6.827, 18.414], [6.199, 8.935, 23.926], [6.173, 4.592, 18.379], [7.806, 8.668, 19.365], [2.7, 8.938, 23.928], [1.218, 2.427, 17.894], [8.2, 0.477, 18.052], [8.057, 1.441, 19.77], [2.66, 10.496, 20.216], [4.445, 6.532, 21.924], [0.135, 5.734, 9.719], [7.618, 3.19, 18.853], [4.443, 2.535, 23.5], [9.697, 6.496, 23.885], [0.947, 9.257, 22.115], [2.697, 3.683, 23.937], [8.281, 5.513, 17.982], [6.194, 1.242, 23.871], [4.833, 3.123, 18.94], [2.697, 10.372, 22.394], [0.939, 1.287, 21.915], [6.199, 10.373, 22.398], [4.443, 1.282, 21.914], [8.602, 8.774, 16.6], [9.698, 10.376, 22.401], [9.699, 8.94, 23.932], [6.114, 7.802, 15.478], [4.448, 9.255, 22.109], [7.947, 1.286, 21.918], [4.449, 7.789, 23.504], [0.98, 1.297, 19.688], [9.615, 3.948, 18.321], [0.944, 2.534, 23.505], [4.064, 7.724, 14.883], [6.192, 3.683, 23.927], [0.902, 6.341, 19.838], [8.007, 6.736, 19.696], [9.47, 9.393, 18.345], [7.95, 7.789, 23.505], [6.189, 0.591, 20.112], [6.195, 5.123, 22.404], [2.696, 5.124, 22.41], [4.409, 6.734, 19.736], [9.599, 5.297, 20.244], [0.948, 7.791, 23.51], [9.695, 1.244, 23.875], [0.941, 4.989, 18.326], [4.614, 8.685, 19.302], [3.882, 0.607, 17.95], [9.697, 5.126, 22.411], [7.95, 6.535, 21.923], [2.87, 9.303, 18.421], [9.747, 0.06, 20.196], [9.875, 2.563, 19.776], [7.948, 4.009, 22.118], [7.951, 9.258, 22.112], [2.732, 5.29, 20.298], [2.697, 6.496, 23.881], [2.392, 7.56, 19.243], [2.693, 1.241, 23.866], [0.946, 4.01, 22.123], [6.2, 6.493, 23.875], [4.334, 1.395, 19.792], [2.589, 2.553, 20.037], [4.442, 4.006, 22.112], [7.945, 2.537, 23.505], [9.694, 3.686, 23.937], [2.773, 3.956, 18.58], [9.982, 2.975, 13.814], [0.943, 6.537, 21.927], [2.186, 1.304, 16.08], [10.026, 7.589, 19.114], [2.885, 4.185, 12.914], [4.603, 8.677, 13.218], [5.98, 4.484, 16.358], [3.984, 5.657, 15.013], [4.642, 3.187, 14.422], [9.276, 3.52, 16.351], [9.565, 5.111, 11.912], [1.077, 7.889, 9.833], [3.575, 8.854, 16.53], [9.85, 7.433, 14.418], [6.208, 9.253, 17.604], [7.88, 6.333, 15.656], [6.27, 2.557, 12.822], [7.853, 1.758, 14.702], [0.974, 10.209, 18.087], [7.919, 4.358, 14.143], [2.107, 7.683, 14.343], [8.554, 9.778, 14.335]]}, "structure_after_r2SCAN": {"cell_angstrom": [10.5, 10.5, 29.0], "elements": "Si O O Si O O Si O O O O O O O O O O O Si Si O Si O O O O Si Si O O Si O O Si Si O Si O Si Si O O O O Si Si O O O O O O O Si Si O O O Si Si Si O O Si O O O Si O O O Si O O O O Hf O O O O Hf O O O O Hf O O O O O O Hf O Hf O O Hf O O O O Hf Hf Hf Hf Hf O Hf Hf Hf Hf O Hf Hf Hf O Hf O O O O Hf O Hf O O O O O O O O O O Hf O O Hf O Hf O O Ac O Ac O O O O O Ac Pm O O Ac Pm Ac O O O O Ac", "tags": "00100110100011011001000010011011101100100111100001101101110010010111010111121121111211222212122221221222112121112122112211122111221212221122211211111111111111111111", "positions_angstrom": [[9.808, 4.388, 5.858], [6.827, 3.411, 7.652], [7.906, 7.05, 12.211], [0.954, 9.727, 6.306], [6.502, 7.398, 5.31], [6.133, 4.257, 10.138], [2.931, 4.452, 8.924], [2.878, 5.903, 8.214], [8.477, 7.613, 9.659], [0.759, 0.532, 5.32], [5.803, 4.938, 5.862], [9.678, 7.114, 7.314], [3.373, 3.378, 16.258], [4.06, 2.377, 11.356], [9.866, 4.404, 7.473], [3.135, 8.339, 9.067], [0.104, 0.467, 14.484], [4.779, 7.23, 7.147], [6.358, 0.833, 6.294], [9.808, -0.005, 10.704], [8.28, 4.0, 5.464], [10.03, 7.358, 5.751], [0.396, 3.266, 5.366], [7.738, 0.859, 7.193], [5.747, 1.754, 9.553], [0.888, 8.255, 5.625], [6.811, 3.658, 6.056], [7.824, 8.155, 11.085], [4.423, 10.349, 11.016], [4.859, 0.7, 7.01], [10.477, 4.278, 8.98], [5.112, 5.252, 12.255], [6.34, 8.724, 10.933], [3.263, 0.778, 7.444], [5.796, 3.248, 8.886], [3.349, 4.868, 10.469], [3.914, 7.117, 8.49], [10.159, 9.804, 7.328], [8.809, 3.103, 14.592], [6.037, 6.415, 6.505], [4.265, 3.652, 8.471], [1.908, 1.83, 13.305], [6.341, 0.037, 12.872], [1.54, 3.682, 8.845], [4.98, 5.35, 10.689], [0.844, 1.93, 6.171], [7.196, 6.24, 7.664], [6.655, 10.052, 5.313], [10.175, 5.834, 5.184], [10.039, 1.037, 11.936], [9.596, 3.519, 10.073], [2.39, 1.992, 6.734], [0.649, 9.898, 10.174], [4.288, 1.242, 10.245], [7.415, 8.677, 5.707], [8.813, 9.417, 11.494], [0.566, 7.407, 11.978], [3.237, 1.035, 9.035], [9.21, 0.554, 7.84], [8.287, 7.394, 8.082], [0.334, 1.523, 13.268], [6.299, 2.237, 5.449], [8.869, 8.301, 5.063], [5.394, 9.526, 12.008], [10.222, 1.77, 7.37], [0.883, 5.39, 13.441], [5.007, 6.574, 9.647], [4.538, 4.15, 15.382], [7.6, 8.695, 7.349], [8.939, 0.527, 9.434], [2.43, 9.941, 6.974], [0.746, 7.026, 13.566], [6.203, 5.304, 19.967], [4.172, 5.3, 17.869], [6.229, 6.73, 18.116], [6.19, 8.815, 23.558], [6.174, 4.469, 18.026], [7.816, 8.561, 19.077], [2.692, 8.817, 23.56], [1.365, 2.216, 17.552], [8.209, 0.345, 17.685], [8.065, 1.305, 19.392], [2.659, 10.36, 19.867], [4.436, 6.412, 21.555], [0.185, 5.751, 9.642], [7.609, 3.065, 18.521], [4.435, 2.414, 23.132], [9.688, 6.376, 23.517], [0.938, 9.136, 21.746], [2.688, 3.562, 23.569], [8.246, 5.418, 17.627], [6.186, 1.121, 23.502], [4.856, 2.985, 18.598], [2.689, 10.252, 22.026], [0.93, 1.166, 21.547], [6.19, 10.252, 22.03], [4.434, 1.161, 21.546], [8.554, 8.553, 16.36], [9.69, 10.256, 22.032], [9.69, 8.819, 23.564], [6.082, 7.698, 15.205], [4.439, 9.134, 21.741], [7.939, 1.165, 21.55], [4.44, 7.668, 23.136], [0.998, 1.163, 19.291], [9.573, 3.861, 18.004], [0.936, 2.414, 23.137], [4.066, 7.587, 14.634], [6.183, 3.563, 23.559], [0.903, 6.187, 19.458], [7.985, 6.633, 19.347], [9.474, 9.238, 18.02], [7.941, 7.668, 23.137], [6.2, 0.449, 19.772], [6.186, 5.002, 22.036], [2.687, 5.003, 22.042], [4.402, 6.585, 19.37], [9.584, 5.161, 19.893], [0.939, 7.67, 23.142], [9.686, 1.123, 23.507], [0.936, 4.811, 17.994], [4.574, 8.537, 19.017], [3.984, 0.425, 17.648], [9.688, 5.006, 22.043], [7.942, 6.414, 21.554], [2.86, 9.152, 18.111], [9.738, -0.066, 19.847], [9.887, 2.414, 19.374], [7.939, 3.888, 21.749], [7.942, 9.137, 21.744], [2.725, 5.153, 19.95], [2.689, 6.375, 23.513], [2.378, 7.364, 18.79], [2.684, 1.121, 23.497], [0.938, 3.889, 21.754], [6.192, 6.372, 23.507], [4.354, 1.277, 19.438], [2.605, 2.416, 19.725], [4.434, 3.885, 21.744], [7.936, 2.416, 23.136], [9.686, 3.565, 23.569], [2.769, 3.781, 18.224], [10.107, 2.963, 13.566], [0.934, 6.417, 21.559], [2.367, 1.063, 15.694], [10.011, 7.436, 18.778], [2.802, 4.084, 12.78], [4.522, 8.576, 12.975], [6.011, 4.412, 16.021], [3.92, 5.534, 14.786], [4.661, 3.062, 14.164], [9.335, 3.412, 16.08], [9.467, 5.222, 11.832], [1.142, 7.811, 9.852], [3.604, 8.784, 16.226], [9.808, 7.326, 14.307], [6.176, 9.171, 17.31], [7.878, 6.342, 15.381], [6.315, 2.579, 12.55], [7.921, 1.771, 14.366], [0.971, 10.034, 17.773], [8.026, 4.379, 13.915], [2.076, 7.663, 14.211], [8.528, 9.741, 14.116]]}, "notes_on_the_results": {"known_limit": "Where our DFT code holds a lanthanide's 4f shell in the core, it uses pslibrary's PAW files with an added f projector. That projector was set by agreement with VASP, so a repeat in VASP isn't wholly independent. "}, "run_times": ["melt and quench of 2 cells with the learned potential PET-MAD, 64 runs (164 atoms): 2,032 to 6,404 s each on 4 vCPUs (AMD EPYC, Intel Xeon).", "r²SCAN relaxation in our DFT code, 127 runs (164 atoms): 385 to 2,608 s each on 16 vCPUs (AMD EPYC, Intel Xeon).", "HSE06 single point in our DFT code, 4 runs (164 atoms): 927 to 1,540 s each on 16 vCPUs (AMD EPYC)."]}